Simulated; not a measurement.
{"material": "amorphous Al₇₁Si₂₀Ti₉ oxide", "family": "silicate, aluminate and oxynitride glasses", "design": {"Al": 71, "Mg": 0, "Sr": 0, "La": 0, "Y": 0, "Sc": 0, "Ta": 0, "Ti": 9, "nitrogen": 0}, "nominal_atomic_percent": {"Al": 26.84, "Si": 7.56, "Ti": 3.4, "O": 62.19}, "method": "A learned potential (a NEP fitted to r²SCAN) cooled 16 melts of about 401 atoms from 3364 K at 7 K/ps in LAMMPS. Anions were kept from pairing in the melts, and any percentage of N in the name is of the anions. The densities and neighbours are the potential's, at 300 K, over the 16 that stayed amorphous. The mean coordination counts the anions around a cation, which lie within 2.4 Å of Al, 2.1 Å of Si and 2.55 Å of Ti. The neighbours are counted in the same way. The rest are means over small cells, which the potential quenched faster. r²SCAN in the DFT code relaxed the atoms without spin, in a cell whose volume the potential had set, and HSE06 was run on the result. A gap lies between a cell's highest filled and lowest empty levels at Γ, so tail and defect states count. The formation energy is from the elements' crystals and O₂ and N₂ molecules, with no correction. The quench is many orders of magnitude faster than any real melt's, and the glass has no hydrogen or pores, so a deposited film may be denser or lighter. This composition may crystallise or unmix when it is really melted.", "check_against_measurements": {"summary": "This method's density was compared with 56 measurements on bulk silicate, aluminate and oxynitride glasses, of which 23 were new after the potential's last refit. It was 4% low on average and 11% low at worst, in the only glass with Ta, and a change between two glasses was off by 3.7% (root mean square). Only one glass had Ti, and every one with nitrogen also had Mg, Sr, Sc, Y or La. The number density is the same quantity over the known mean mass, so it has the same errors. No deposited film was compared, and nor was any gap, formation energy or coordination number.", "properties": {"density": {"bar": "met", "least_change_taken_as_resolved": "8%"}, "number density": {"bar": "met", "least_change_taken_as_resolved": "8%"}}}, "density_g_per_cm3": {"mean": 2.843, "standard_error": 0.012}, "atoms_per_nm3": {"mean": 81.749, "standard_error": 0.331}, "mean_coordination": {"mean": 4.431, "standard_error": 0.01}, "formation_energy_ev_per_atom": {"mean": -3.079, "standard_error": 0.003}, "r2scan_gap_ev": {"mean": 3.471, "standard_error": 0.142}, "hse06_gap_ev": {"mean": 4.874, "standard_error": 0.143}, "each_glass_density_g_per_cm3": [2.806, 2.889, 2.824, 2.838, 2.795, 2.88, 2.867, 2.756, 2.875, 2.908, 2.803, 2.93, 2.834, 2.787, 2.833, 2.872], "neighbours": {"Al": {"O": {"number": 4.459, "distance_angstrom": 1.825}}, "Si": {"O": {"number": 4.012, "distance_angstrom": 1.634}}, "Ti": {"O": {"number": 5.137, "distance_angstrom": 1.952}}}, "small_cells": {"asked": 6, "relaxed": 6, "with_hse06": 6, "whose_relaxation_ended_early": 0, "with_crystalline_order": 0}, "run_times": ["a learned potential's quench at 7 K/ps in LAMMPS, 4 melts to a run, 4 runs (402 atoms): 3,470 to 3,536 s each on 4 vCPUs (AMD EPYC).", "a learned potential's quench of 6 small cells in LAMMPS (82 atoms): 202 s on 4 vCPUs (AMD EPYC).", "r²SCAN relaxation, 6 runs (82 atoms): 18 to 73 s each on 16 vCPUs (AMD EPYC, Intel Xeon).", "r²SCAN single point, 6 runs (82 atoms): 6 to 11 s each on 16 vCPUs (AMD EPYC, Intel Xeon).", "HSE06 single point, 6 runs (82 atoms): 11 to 30 s each on 16 vCPUs (AMD EPYC, Intel Xeon)."]}